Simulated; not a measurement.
{"property": "hyperfine couplings of a paramagnetic defect, as ESR and ENDOR would see them", "host": "monoclinic HfO₂", "formula": "HfO2", "defect": "Ba on a site of Hf next to a vacancy of O", "symbol": "Ba_Hf–v_O", "charge": -1, "spin_S": "1/2", "lies_on": "site 2 of O's 2 kinds (3 Hf at a mean 2.08 Å in the crystal)", "method": "Every coupling is calculated by DFT, and not measured, in the plane-wave PAW program VASP 6.6.1 (a patched build), with the tensors as in Szász, Hornos, Marsman and Gali (Phys. Rev. B 88, 075202). Each is under its method's name: the screened hybrid HSE06; DD-PBE0, an unscreened hybrid with a share of 1/ε∞ = 0.22 of exact exchange (with ε∞ from r²SCAN in our DFT code); the meta-GGA r²SCAN; or the GGA PBEsol. With less exact exchange a trapped carrier tends to spread further. The cell has 144 sites, on r²SCAN's lattice from our DFT code, with the Γ point alone, a cutoff of 400 eV and the PAW files Ba_sv, Hf_sv and O. The starting structure and the spin came from an earlier search over sites, shapes and spins, in r²SCAN and HSE06 in our DFT code. HSE06 relaxed it at that spin, aiming at forces under 0.05 eV/Å. Each method was then made self-consistent at that one structure and spin, from HSE06's orbitals. The contact term includes VASP's perturbative term for the core's polarisation at O, which VASP finds with a GGA's potential in every method. It leaves out the frozen core's polarisation at Ba and Hf. No quadrupole coupling is given for Hf, as the field gradient there depends too much on the PAW file or on spin–orbit coupling. The calculation is scalar-relativistic, with no spin–orbit coupling, and so has no g shift and no orbital term. It has no vibrations either. Nuclear spins, moments and abundances are from EasySpin's table, after Stone (IAEA INDC(NDS)-0658 and 0650).", "lab_check": "Couplings of a host's own d metal, or of a guest like it, with spin in its d shell are hardly checked, and may be as poor as those of other transition metals. For transition-metal guests' own nuclei, the method missed its check against 28 measured couplings: HSE06's median error in a coupling's size was 39%, with 8 within 30%. DD-PBE0's was 39%, r²SCAN's 51% and PBEsol's 48%. Even the 16 d³ and d⁵ ions of V to Fe, which have little orbital moment, were all too small in size in HSE06, by 30 to 57%. The 5 d⁷ and d⁸ ions of Co, Ni and Cu, whose orbital term is left out, were all too large, by 15 to 216%. For nuclei other than transition-metal guests' own, the method passed its check against 73 measured couplings of 45 centres: HSE06's median error in a coupling's size was 7%, with 65 within 30%. DD-PBE0's was 7%, r²SCAN's 10% and PBEsol's 19%. HSE06's median error in 16 measured quadrupole couplings' sizes was 8%, and 58 of 71 centres had the point group of their source's model. Signs weren't checked, and many of the measured values were read from abstracts or from others' tables. Another 8 measured centres have no finished calculation.", "known_error": "In tests in HSE06 on a few centres, the largest coupling of the atom with the most spin changed by up to 7% in a cell twice as large (5 centres, in SiC, AlN, Si₃N₄ and HfO₂), by up to 3% with a higher cutoff and finer grids (9 centres), and by under 1% when relaxed further (10). In the first two of those tests, weaker couplings changed by up to 11% and 6%. All of those were at the Γ point. For five more centres in smaller cells of InGaZnO₄, In₂O₃ and ZnO, three of them at a mean-value point, the higher cutoff and finer grids changed none by over 4%. In narrower gaps the spin reaches further, and the errors are larger: for Se⁺ in Si, in PBEsol, 512 sites on a mesh changed the nearest Si's coupling by about 20%, and a weaker one by over a factor of two. Each PAW file was tested on a few small radicals or free ions, against all-electron X2C in PySCF in the same functional, with the coupling's operator by our own code. Each isotope below has VASP's error in a for the worst test with s-like spin, and for the worst with pure p or d spin, whose a comes from polarisation alone, where there was such a test. Those errors are percentages of the all-electron HSE06 value, and a positive one lies on the side away from zero. With p or d spin, much of r²SCAN's and PBEsol's difference from HSE06 in a is this error in the core's treatment, so b and the atoms' spins compare the functionals more fairly. The field gradients weren't tested in that way. Quadrupole couplings of B, Zn, Ga, Ge and In may be somewhat off. Searching 61 defects again, with three times the random moves, found a lower state at 7 of their 183 stable charges (4%).", "definitions": "Couplings are for H = S·A·I, with the state's whole spin S, and include the sign of the isotope's magnetic moment. The isotropic part a is the contact term. The axial part b is half of the dipolar principal value of largest size, so an axial tensor has a + 2b along its axis and a − b across it. At g = 2, 28.0 MHz splits a line by 1 mT. Vzz is the electric field gradient's principal value of largest size, and η is |Vxx − Vyy|/|Vzz|. In the methods other than HSE06, b and Vzz are from the principal values whose axes lie nearest to HSE06's. An atom's spin is the net spin, in electrons, of all the space that is nearer to it than to any other atom, so a vacancy's is shared among its neighbours. The parts by angular momentum are those within its PAW sphere, which misses much of a diffuse orbital and can take in some of a neighbour's. Places are in Å from the defect's middle. They and the axes are in the Cartesian frame of the primitive cell below. A small v is a vacancy.", "notes": ["Spin lies in the d shell of Hf. Except in high-spin d⁵ and octahedral d³, the missing orbital term can change its couplings by up to a factor of three, or even their sign."], "structure_in_HSE06": {"in_words": "One Ba lies 0.51 Å from a 7-fold site of Hf, with 8 O at 2.38 to 3.37 Å. A 3-fold site of O is empty, 1.59 Å from the Ba.", "atoms_as_element_x_y_z_spin": ["Ba -0.67 0.38 -0.20 0.17", "Hf 1.95 -1.98 -0.50 0.29", "Hf 1.48 0.29 2.24 0.21", "O 0.11 2.55 -0.81 0.00", "O -1.93 -0.99 -1.71 0.00", "O 2.94 -0.89 1.11 0.10", "O -0.21 1.33 2.10 0.00", "O 1.01 -1.11 -2.23 0.03", "O -2.31 -1.03 1.18 0.00", "O 0.08 -2.86 -0.70 0.02", "O -2.25 1.81 -1.85 0.01", "O 0.26 -1.29 2.73 0.04", "O -2.70 1.86 1.01 0.00", "O 2.46 1.81 0.91 0.03"]}, "spin_on_all_atoms_by_element": {"HSE06": {"Ba": 0.17, "Hf": 0.53, "O": 0.3}, "DD-PBE0": {"Ba": 0.17, "Hf": 0.53, "O": 0.3}, "r²SCAN": {"Ba": 0.17, "Hf": 0.54, "O": 0.3}, "PBEsol": {"Ba": 0.16, "Hf": 0.53, "O": 0.31}}, "isotopes": {"¹³⁷Ba": {"I": "3/2", "γ/2π_MHz/T": 4.763, "Q_barn": 0.245, "natural_abundance_percent": 11.232, "tests_on_radicals": {"with s-like spin": {"all_electron_a_in_HSE06_MHz": 1901, "VASP's_error_percent": {"HSE06": 4, "r²SCAN": -5, "PBEsol": 5}}, "VASP's_error_in_b_in_HSE06_percent": 4}}, "¹⁷⁷Hf": {"I": "7/2", "γ/2π_MHz/T": 1.728, "Q_barn": 3.37, "natural_abundance_percent": 18.6, "tests_on_radicals": {"with pure d spin": "none", "with s-like spin": {"all_electron_a_in_HSE06_MHz": 511, "VASP's_error_percent": {"HSE06": 10, "r²SCAN": 10, "PBEsol": 12}}, "VASP's_error_in_b_in_HSE06_percent": -7}}, "¹⁷O": {"I": "5/2", "γ/2π_MHz/T": -5.774, "Q_barn": -0.0256, "natural_abundance_percent": 0.038, "tests_on_radicals": {"with s-like spin": {"all_electron_a_in_HSE06_MHz": -275, "VASP's_error_percent": {"HSE06": 3, "r²SCAN": 15, "PBEsol": 6}}, "with pure p spin": {"all_electron_a_in_HSE06_MHz": -58.8, "VASP's_error_percent": {"HSE06": 5, "r²SCAN": 69, "PBEsol": 19}}, "VASP's_error_in_b_in_HSE06_percent": 2}}}, "about_the_shells": "No symmetry was imposed on the runs. The approximate point group has those of the crystal's operations that keep the nearby atoms within 0.07 Å (0.2 Å in a flexible network, if its bonds match), and the main spins and their couplings within 15%, in HSE06 or on a mesh if one was run. Spins and tensors are averaged over it, since the supercell and its k-point often have less symmetry than the defect. Where they split like nuclei by more than that, the group found is too low. A shell is the nuclei of one element that lie about as far from the defect's middle and whose principal values match within about 5% of the largest, by symmetry or by chance. Its values are their mean, and its place, neighbours and axis are those of one of them. Only the defect's own atoms, those with the most spin and the most strongly coupled are given, and none that lies nearly as close to the defect's image in the next cell. The values are for one frozen structure, whose spin can be gathered on fewer atoms than ESR finds. A real centre that hops or tunnels between like distortions shows their average, and one on another of the host's sites may differ.", "approximate_point_group": "C1", "shells": [{"nucleus": "¹³⁷Ba", "count": 1, "role": "the defect's own", "place_Å": "-0.67 0.38 -0.20", "from_the_nearest_atom_with_the_most_spin_Å": 3.54, "neighbours": "8 O at 2.38 to 3.37 Å", "spin_on_each_atom": {"HSE06": 0.169, "DD-PBE0": 0.168, "r²SCAN": 0.166, "PBEsol": 0.162}, "spin_in_its_sphere_in_HSE06": {"s": 0.012, "p": 0.022, "d": 0.058}, "isotropic_a_MHz": {"HSE06": 451, "DD-PBE0": 453, "r²SCAN": 441, "PBEsol": 438}, "axial_b_MHz": {"HSE06": 46.5, "DD-PBE0": 46.8, "r²SCAN": 47.0, "PBEsol": 44.7}, "principal_values_in_HSE06_MHz": [544, 406, 403], "axis_of_b_in_HSE06": "0.85 -0.41 0.34", "quadrupole_coupling_eQVzz/h_MHz": {"HSE06": -122, "DD-PBE0": -122, "r²SCAN": -126, "PBEsol": -119}, "η_in_HSE06": 0.81}, {"nucleus": "¹⁷⁷Hf", "count": 1, "role": "the one with the most spin in HSE06", "place_Å": "1.95 -1.98 -0.50", "neighbours": "6 O at 2.07 to 2.19 Å", "spin_on_each_atom": {"HSE06": 0.293, "DD-PBE0": 0.29, "r²SCAN": 0.292, "PBEsol": 0.273}, "spin_in_its_sphere_in_HSE06": {"s": 0.007, "p": 0.01, "d": 0.129}, "isotropic_a_MHz": {"HSE06": 237, "DD-PBE0": 237, "r²SCAN": 239, "PBEsol": 232}, "axial_b_MHz": {"HSE06": 15.3, "DD-PBE0": 15.5, "r²SCAN": 14.5, "PBEsol": 15.1}, "principal_values_in_HSE06_MHz": [267, 225, 217], "axis_of_b_in_HSE06": "-0.59 0.70 0.40"}, {"nucleus": "¹⁷⁷Hf", "count": 1, "place_Å": "1.48 0.29 2.24", "from_the_nearest_atom_with_the_most_spin_Å": 3.59, "neighbours": "6 O at 1.99 to 2.24 Å", "spin_on_each_atom": {"HSE06": 0.212, "DD-PBE0": 0.211, "r²SCAN": 0.212, "PBEsol": 0.208}, "spin_in_its_sphere_in_HSE06": {"s": 0.004, "p": 0.007, "d": 0.105}, "isotropic_a_MHz": {"HSE06": 128, "DD-PBE0": 129, "r²SCAN": 128, "PBEsol": 135}, "axial_b_MHz": {"HSE06": 11.9, "DD-PBE0": 12.1, "r²SCAN": 11.2, "PBEsol": 12.2}, "principal_values_in_HSE06_MHz": [152, 117, 115], "axis_of_b_in_HSE06": "0.51 0.25 0.82"}, {"nucleus": "¹⁷O", "count": 1, "place_Å": "2.94 -0.89 1.11", "from_the_nearest_atom_with_the_most_spin_Å": 2.19, "neighbours": "4 Hf at 2.17 to 2.27 Å", "spin_on_each_atom": {"HSE06": 0.1, "DD-PBE0": 0.1, "r²SCAN": 0.098, "PBEsol": 0.093}, "spin_in_its_sphere_in_HSE06": {"s": 0.003, "p": 0.023}, "isotropic_a_MHz": {"HSE06": -26.3, "DD-PBE0": -26.2, "r²SCAN": -30.2, "PBEsol": -22.1}, "core's_part_of_a_in_HSE06_MHz": 3.9, "axial_b_MHz": {"HSE06": -6.13, "DD-PBE0": -6.15, "r²SCAN": -6.41, "PBEsol": -5.49}, "principal_values_in_HSE06_MHz": [-38.6, -20.4, -20.0], "axis_of_b_in_HSE06": "0.84 -0.33 0.42", "quadrupole_coupling_eQVzz/h_MHz": {"HSE06": 0.47, "DD-PBE0": 0.48, "r²SCAN": 0.53, "PBEsol": 0.5}, "η_in_HSE06": 0.46}, {"nucleus": "¹⁷O", "count": 1, "place_Å": "2.92 -3.45 -1.72", "from_the_nearest_atom_with_the_most_spin_Å": 2.14, "neighbours": "4 Hf at 2.14 to 2.29 Å", "spin_on_each_atom": {"HSE06": 0.018, "DD-PBE0": 0.018, "r²SCAN": 0.019, "PBEsol": 0.02}, "spin_in_its_sphere_in_HSE06": {"s": 0.003, "p": 0.01}, "isotropic_a_MHz": {"HSE06": -24.9, "DD-PBE0": -24.9, "r²SCAN": -26.3, "PBEsol": -25.3}, "core's_part_of_a_in_HSE06_MHz": 1.31, "axial_b_MHz": {"HSE06": -2.23, "DD-PBE0": -2.25, "r²SCAN": -2.34, "PBEsol": -2.16}, "principal_values_in_HSE06_MHz": [-29.4, -22.8, -22.7], "axis_of_b_in_HSE06": "-0.29 0.66 0.69", "quadrupole_coupling_eQVzz/h_MHz": {"HSE06": -0.9, "DD-PBE0": -0.89, "r²SCAN": -0.88, "PBEsol": -0.9}, "η_in_HSE06": 0.48}, {"nucleus": "¹⁷⁷Hf", "count": 1, "place_Å": "3.64 -2.35 2.54", "from_the_nearest_atom_with_the_most_spin_Å": 3.5, "neighbours": "7 O at 2.03 to 2.26 Å", "spin_on_each_atom": {"HSE06": 0.007, "DD-PBE0": 0.007, "r²SCAN": 0.008, "PBEsol": 0.009}, "spin_in_its_sphere_in_HSE06": {"d": 0.005}, "isotropic_a_MHz": {"HSE06": 18.0, "DD-PBE0": 18.3, "r²SCAN": 17.8, "PBEsol": 21.5}, "axial_b_MHz": {"HSE06": 0.74, "DD-PBE0": 0.75, "r²SCAN": 0.74, "PBEsol": 0.84}, "principal_values_in_HSE06_MHz": [19.4, 17.6, 16.9], "axis_of_b_in_HSE06": "-0.09 0.72 -0.69"}, {"nucleus": "¹⁷O", "count": 1, "place_Å": "2.11 1.75 3.57", "from_the_nearest_atom_with_the_most_spin_Å": 5.52, "neighbours": "4 Hf at 2.07 to 2.25 Å", "spin_on_each_atom": {"HSE06": 0.01, "DD-PBE0": 0.01, "r²SCAN": 0.011, "PBEsol": 0.011}, "spin_in_its_sphere_in_HSE06": {"s": 0.001, "p": 0.005}, "isotropic_a_MHz": {"HSE06": -8.31, "DD-PBE0": -8.31, "r²SCAN": -9.01, "PBEsol": -8.26}, "core's_part_of_a_in_HSE06_MHz": 0.83, "axial_b_MHz": {"HSE06": -1.36, "DD-PBE0": -1.38, "r²SCAN": -1.49, "PBEsol": -1.45}, "principal_values_in_HSE06_MHz": [-11.0, -7.01, -6.91], "axis_of_b_in_HSE06": "0.40 0.88 0.26", "quadrupole_coupling_eQVzz/h_MHz": {"HSE06": 0.87, "DD-PBE0": 0.87, "r²SCAN": 0.86, "PBEsol": 0.8}, "η_in_HSE06": 0.98}, {"nucleus": "¹⁷O", "count": 1, "place_Å": "0.26 -1.29 2.73", "from_the_nearest_atom_with_the_most_spin_Å": 3.71, "neighbours": "3 Hf at 2.06 to 2.17 Å", "spin_on_each_atom": {"HSE06": 0.035, "DD-PBE0": 0.035, "r²SCAN": 0.034, "PBEsol": 0.033}, "spin_in_its_sphere_in_HSE06": {"s": 0.001, "p": 0.004}, "isotropic_a_MHz": {"HSE06": -7.61, "DD-PBE0": -7.67, "r²SCAN": -9.07, "PBEsol": -6.77}, "core's_part_of_a_in_HSE06_MHz": 0.54, "axial_b_MHz": {"HSE06": -1.28, "DD-PBE0": -1.29, "r²SCAN": -1.52, "PBEsol": -1.01}, "principal_values_in_HSE06_MHz": [-10.2, -6.5, -6.17], "axis_of_b_in_HSE06": "0.11 0.16 0.98", "quadrupole_coupling_eQVzz/h_MHz": {"HSE06": 1.79, "DD-PBE0": 1.75, "r²SCAN": 1.6, "PBEsol": 1.5}, "η_in_HSE06": 0.47}], "agreement_between_methods": {"about": "Each is against HSE06. The overlap is 1 − Σ|s − s′|/Σ(|s| + |s′|) over all atoms, and is 1 where their spins are the same. The counts and the mean are over the shells above that have a principal value of 5 MHz or more in HSE06, and the mean is of the changes' sizes, in the principal value whose axis lies nearest to that of HSE06's largest. DD-PBE0 has nearly HSE06's share of exact exchange in this host, so their agreement is little test.", "DD-PBE0": {"overlap_of_the_atoms'_spins": 1.0, "shells_with_the_same_sign_of_a": "8 of 8", "same_strongest_shell": true, "mean_change_in_the_largest_principal_value_percent": 1}, "r²SCAN": {"overlap_of_the_atoms'_spins": 0.99, "shells_with_the_same_sign_of_a": "8 of 8", "same_strongest_shell": true, "mean_change_in_the_largest_principal_value_percent": 6}, "PBEsol": {"overlap_of_the_atoms'_spins": 0.96, "shells_with_the_same_sign_of_a": "8 of 8", "same_strongest_shell": true, "mean_change_in_the_largest_principal_value_percent": 7}}, "host_crystal": {"space_group": "P2_1/c", "primitive_cell_Å": ["5.1136 0.0000 -0.0068", "0.0000 5.1816 0.0000", "-0.8647 0.0000 5.2237"], "supercell_matrix": [[-1, 2, -1], [1, 2, 1], [2, -1, -1]], "nearest_image_Å": 12.4}, "run_times": ["a rough start in PBEsol or PBEsol+U, an HSE06 relaxation, and the couplings in HSE06 and then in the three other methods, in VASP (143 atoms): 8,942 s on 16 vCPUs (AMD EPYC)."]}